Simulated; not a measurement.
{"material": "amorphous SiO₂/largely crystalline HfO₂ with an oxide layer of Tc, at 10.9×10¹⁴ cations/cm²", "family": "thinner and thicker dipole layers between amorphous silica and largely crystalline hafnia", "design": {"dopant": "Tc", "codopant": null, "share": 50, "cations": 12}, "added_cations_1e14_per_cm2": {"Tc": 10.88}, "method": "Learned potentials made this structure. NEP89 quenched the two films, and PET-MAD relaxed them, and then, with every mass set to 25 u, melted the middle of the stack at 5000 K, held it at 3200 K for 4.5 ps, cooled it to 1400 K in 9 ps and then to 100 K, and relaxed it. r²SCAN at 500 eV (PAW, Γ point, dipole correction) then relaxed it for up to 12 steps, towards 0.12 eV/Å. Atoms tagged 0 stayed where the potentials put them, and those tagged 2 moved as one body. The undoped stacks' and crystalline oxides' values were calculated beforehand in the DFT code, with the same PAW files. A threshold shift is the vacuum step of a blank, which is the same stack with a layer of HfO₂, less this stack's. In trials with Tc alone, at eight cations a cell, no chain of bonds joined the silica to the hafnia in 8 of 11 cells. The shift of such a cell is that of two separate faces with the oxide between them, and not of a bonded gate stack. The blank's layer has as many cations as this one. What HSE06 adds to the blank is taken from a blank with eight. No cell was tested for whether bonds still join the silica to the hafnia.", "check_against_measurements": "At this dose the method failed its check. With La, Al and Y, mean shifts from the blank were 0.37 V off, where predicting no shift gives 0.29, though the three came out in the measured order. From the stack with no layer, which wasn't the check's zero, they were 0.20 V off. The measured values were interpolated or scaled from other doses, and the other elements and quantities are unchecked at this one. No measured shift was compared for Tc.", "limits": "There is no silicon channel, gate metal or fixed charge, and the layer was put at the interface by hand. The potentials have no explicit long-range electrostatics. PET-MAD's energies favour large dipoles more than r²SCAN's do, so it probably exaggerates differences between layers. The slab's free faces can set its gap. The melt's height is fixed by an assumed volume for each oxide, which the added thickness mostly repeats.", "note": "This is one small glass. Its step scatters from glass to glass by 0.6 to 1.2 V, depending on the layer, so only the mean of many is a prediction. A state's shares are as the DFT code divides it among the atoms, and another division would give other shares.", "zero_of_the_shifts": "The blank only adds HfO₂ to HfO₂, which should shift nothing, yet its vacuum step lies 0.41 ± 0.05 V from that of the stack with no layer, for an unknown cause. So the zero of these shifts is unsure by about that much, and those from the blank were mostly more negative than the measured ones.", "r2SCAN": {"vacuum_step_hafnia_less_silica_eV": -2.444, "slab_gap_eV": 1.046, "highest_filled_state_shares": {"Si": 0.0, "O": 0.98, "Hf": 0.0, "Tc": 0.02}, "lowest_empty_state_shares": {"Si": 0.0, "O": 0.46, "Hf": 0.03, "Tc": 0.51}, "threshold_shift_V": 0.508, "largest_force_left_eV_per_angstrom": 0.547, "dopants": {"Tc": {"effective_coordination_number": 3.88, "oxygen_bond_angstrom": 1.722, "share_of_its_oxygens_on_Si": 0.04, "share_of_its_oxygens_on_Hf": 0.27}}, "Si_O_Si_bridges": 47, "oxygens_on_one_Si": 2, "O_O_bonds": 0}, "structure_from_the_learned_potentials": {"cell_angstrom": [10.5, 10.5, 35.0], "elements": "Si O Si Si Si O O Si O O Si O O O O O Si O Si O O O O Si O Si Si O O O O Si O O O Si Si Si O O O Si Si Si Si O Si O O O O O O Si O O Si O O O O O O O O O Si O O Si O O Hf Hf O O O O Hf O Hf O O O O O O O Hf O O O O Hf Hf O O O Hf Hf O O Hf Hf O O O Hf O O O O O O O Hf Hf O Hf O O O O O O O O Hf O Hf O Hf Hf O O Hf O Hf O Hf O Hf Hf O Tc O O O O O O O O O O O O O O O Tc O O O Tc O O Tc O O O O O O O O Tc Tc O O O O O O Tc O O Tc Tc Tc O O Tc O O O O Tc", "tags": "000101000001100001110101011000110100001110110110101011000011010011101011212221211122111211212222122122212211221122212211112211121211211221221111111111111111111111111111111111111111111111111111111111", "positions_angstrom": [[4.517, 4.554, 6.051], [3.075, 4.313, 6.744], [4.161, 9.939, 6.068], [7.514, 7.744, 12.064], [8.043, 7.101, 6.133], [4.05, 0.496, 10.136], [4.951, 3.144, 5.394], [3.866, 0.668, 8.549], [1.1, 3.578, 8.411], [8.564, 9.489, 8.499], [5.426, 1.963, 6.411], [9.774, 10.336, 10.762], [10.361, 1.988, 12.311], [9.339, 2.092, 8.139], [1.422, 2.11, 6.303], [8.844, 5.83, 5.537], [1.598, 0.598, 6.884], [6.429, 8.819, 12.652], [3.014, 10.165, 11.101], [8.047, 8.26, 10.63], [9.036, 8.365, 6.195], [4.498, 7.509, 11.5], [6.899, 2.22, 6.977], [0.861, 5.501, 13.803], [2.257, 0.732, 8.362], [5.302, 6.175, 11.043], [9.258, 9.043, 9.904], [7.51, 6.721, 7.631], [4.508, 1.939, 7.765], [8.569, 0.456, 6.242], [10.39, 9.934, 13.288], [1.295, 7.753, 10.638], [5.689, 4.797, 7.158], [0.718, 7.961, 12.113], [2.621, 10.382, 5.848], [6.006, 6.187, 7.93], [9.541, 4.578, 6.252], [8.461, 1.982, 6.758], [6.719, 6.311, 11.86], [5.878, 0.806, 18.413], [0.031, 8.04, 9.629], [9.264, 9.726, 7.032], [2.591, 5.14, 11.529], [10.248, 8.26, 13.452], [1.624, 3.633, 6.858], [2.45, 8.855, 10.322], [0.173, 0.407, 12.015], [5.227, 0.574, 5.596], [1.935, 6.256, 10.512], [0.638, 4.596, 5.993], [1.811, 3.714, 11.332], [5.017, 7.252, 7.209], [4.208, 4.992, 11.316], [4.835, 8.558, 12.696], [9.304, 4.631, 7.886], [4.519, 5.859, 5.06], [5.155, 7.275, 5.582], [0.322, 10.137, 7.077], [8.767, 7.692, 13.041], [5.698, 6.091, 9.488], [6.736, 7.377, 5.199], [0.36, 6.951, 14.29], [4.384, 8.617, 5.161], [4.37, 9.854, 7.707], [1.738, 0.497, 11.596], [9.833, 3.603, 10.353], [0.228, 3.461, 11.714], [8.979, 3.137, 5.736], [8.924, 7.64, 17.665], [10.008, 3.449, 8.771], [7.506, 9.877, 19.745], [10.381, 4.663, 12.766], [3.69, 2.856, 28.42], [1.956, 1.072, 25.859], [8.933, 1.445, 27.935], [3.692, 1.484, 29.894], [1.942, 3.974, 28.118], [3.645, 5.332, 25.998], [0.191, 2.859, 28.416], [7.175, 0.039, 25.984], [5.495, 1.225, 25.821], [7.105, 0.872, 22.273], [5.438, 1.445, 27.934], [3.688, 6.743, 29.865], [5.437, 7.854, 24.485], [8.931, 7.775, 24.318], [3.502, 8.832, 23.024], [1.945, 9.23, 28.106], [3.75, 3.78, 24.55], [0.441, 9.567, 22.419], [7.19, 4.304, 29.939], [1.773, 5.037, 20.538], [3.687, 4.301, 29.94], [0.193, 8.114, 28.386], [5.438, 5.452, 29.504], [8.938, 3.971, 28.124], [8.963, 2.562, 24.413], [3.696, 9.54, 29.924], [8.943, 0.189, 29.512], [0.139, 9.055, 24.49], [5.438, 3.972, 28.128], [0.192, 4.304, 29.933], [7.193, 8.11, 28.39], [7.16, 3.803, 24.628], [0.189, 6.744, 29.858], [5.436, 6.699, 27.912], [3.742, 2.569, 26.26], [8.959, 1.13, 25.815], [5.447, 9.228, 28.109], [1.942, 6.703, 27.908], [4.919, 9.314, 20.625], [5.496, 2.562, 20.9], [7.187, 1.486, 29.896], [0.194, 9.541, 29.924], [0.192, 1.485, 29.885], [8.924, 6.437, 25.796], [3.694, 8.111, 28.388], [7.187, 6.744, 29.867], [7.294, 9.053, 24.52], [7.59, 3.604, 22.426], [7.529, 9.981, 16.869], [3.819, 0.043, 26.018], [8.934, 6.7, 27.909], [7.197, 9.54, 29.93], [1.324, 7.322, 23.947], [5.406, 10.241, 24.237], [0.206, 7.808, 26.246], [1.942, 5.452, 29.497], [5.484, 2.51, 24.28], [7.187, 2.857, 28.421], [0.174, 0.027, 25.995], [1.449, 5.866, 22.377], [8.94, 5.451, 29.499], [8.943, 10.253, 24.244], [2.076, 9.858, 24.664], [5.445, 0.189, 29.513], [1.946, 1.447, 27.933], [0.186, 3.688, 24.591], [8.942, 9.229, 28.107], [1.946, 0.19, 29.51], [10.31, 8.651, 19.859], [1.844, 6.423, 25.729], [5.444, 6.343, 25.808], [3.512, 7.907, 26.032], [8.886, 5.451, 22.058], [3.111, 6.304, 16.025], [2.313, 5.6, 13.07], [3.144, 2.456, 19.873], [8.866, 3.627, 15.104], [2.007, 4.984, 24.174], [7.814, 2.194, 17.255], [3.355, 3.802, 22.436], [3.512, 0.983, 22.212], [3.999, 5.524, 18.837], [5.454, 4.984, 24.273], [7.2, 5.272, 26.083], [9.576, 8.77, 15.208], [4.489, 7.932, 14.154], [0.162, 5.23, 25.948], [7.238, 7.818, 26.239], [2.774, 2.336, 21.514], [1.832, 4.148, 17.804], [1.642, 6.851, 18.354], [1.098, 2.146, 21.628], [7.859, 0.832, 18.215], [7.055, 8.756, 22.385], [2.234, 8.874, 15.681], [10.158, 3.766, 16.161], [2.063, 7.551, 21.209], [6.617, 7.273, 20.03], [8.809, 5.077, 24.159], [4.924, 0.495, 15.718], [3.056, 0.544, 17.715], [10.066, 6.763, 21.923], [3.902, 9.829, 12.42], [0.191, 2.521, 26.323], [6.512, 8.804, 20.708], [2.324, 5.385, 18.848], [0.034, 4.406, 22.591], [1.898, 2.456, 24.405], [7.165, 2.581, 26.287], [7.418, 6.201, 22.358], [7.993, 2.025, 19.895], [9.457, 0.37, 18.394], [7.072, 2.276, 21.361], [4.403, 2.841, 17.015], [0.98, 4.581, 15.148], [4.528, 1.178, 17.216], [3.954, 9.146, 24.575], [1.082, 8.988, 20.893], [7.157, 7.465, 15.61], [2.011, 10.173, 20.166], [8.303, 8.438, 16.338], [9.623, 4.686, 17.47], [0.118, 2.218, 16.631], [4.565, 8.381, 17.043], [8.768, 4.865, 20.498], [3.588, 7.89, 15.759]]}, "structure_after_r2SCAN": {"cell_angstrom": [10.5, 10.5, 35.0], "elements": "Si O Si Si Si O O Si O O Si O O O O O Si O Si O O O O Si O Si Si O O O O Si O O O Si Si Si O O O Si Si Si Si O Si O O O O O O Si O O Si O O O O O O O O O Si O O Si O O Hf Hf O O O O Hf O Hf O O O O O O O Hf O O O O Hf Hf O O O Hf Hf O O Hf Hf O O O Hf O O O O O O O Hf Hf O Hf O O O O O O O O Hf O Hf O Hf Hf O O Hf O Hf O Hf O Hf Hf O Tc O O O O O O O O O O O O O O O Tc O O O Tc O O Tc O O O O O O O O Tc Tc O O O O O O Tc O O Tc Tc Tc O O Tc O O O O Tc", "tags": "000101000001100001110101011000110100001110110110101011000011010011101011212221211122111211212222122122212211221122212211112211121211211221221111111111111111111111111111111111111111111111111111111111", "positions_angstrom": [[4.517, 4.554, 6.051], [3.075, 4.313, 6.744], [4.161, 9.939, 6.068], [7.573, 7.629, 12.006], [8.043, 7.101, 6.133], [4.057, 0.472, 10.133], [4.951, 3.144, 5.394], [3.866, 0.668, 8.549], [1.1, 3.578, 8.411], [8.564, 9.489, 8.499], [5.426, 1.963, 6.411], [9.821, 10.197, 10.767], [10.405, 1.871, 12.289], [9.339, 2.092, 8.139], [1.422, 2.11, 6.303], [8.844, 5.83, 5.537], [1.598, 0.598, 6.884], [6.486, 8.741, 12.503], [3.07, 10.072, 11.072], [8.22, 8.057, 10.593], [9.036, 8.365, 6.195], [4.486, 7.337, 11.636], [6.899, 2.22, 6.977], [0.893, 5.441, 13.772], [2.257, 0.732, 8.362], [5.32, 6.067, 11.055], [9.332, 8.946, 9.83], [7.51, 6.721, 7.631], [4.508, 1.939, 7.765], [8.569, 0.456, 6.242], [10.444, 9.744, 13.279], [1.377, 7.646, 10.429], [5.689, 4.797, 7.158], [0.673, 7.782, 11.864], [2.621, 10.382, 5.848], [6.006, 6.187, 7.93], [9.541, 4.578, 6.252], [8.461, 1.982, 6.758], [6.763, 6.203, 11.839], [5.609, 0.928, 18.645], [0.138, 8.017, 9.417], [9.264, 9.726, 7.032], [2.618, 5.043, 11.462], [10.319, 8.098, 13.197], [1.624, 3.633, 6.858], [2.553, 8.753, 10.266], [0.208, 0.283, 12.011], [5.227, 0.574, 5.596], [2.013, 6.144, 10.386], [0.638, 4.596, 5.993], [1.817, 3.624, 11.308], [5.017, 7.252, 7.209], [4.236, 4.861, 11.272], [4.906, 8.481, 12.702], [9.304, 4.631, 7.886], [4.519, 5.859, 5.06], [5.155, 7.275, 5.582], [0.322, 10.137, 7.077], [8.766, 7.638, 13.084], [5.686, 6.108, 9.492], [6.736, 7.377, 5.199], [0.423, 6.947, 14.192], [4.384, 8.617, 5.161], [4.37, 9.854, 7.707], [1.77, 0.339, 11.606], [9.833, 3.553, 10.364], [0.241, 3.366, 11.706], [8.979, 3.137, 5.736], [8.58, 7.324, 18.061], [10.008, 3.449, 8.771], [7.194, 9.977, 20.062], [10.408, 4.571, 12.77], [3.168, 2.788, 28.695], [1.427, 1.043, 26.137], [8.412, 1.377, 28.21], [3.17, 1.416, 30.17], [1.421, 3.906, 28.393], [3.142, 5.284, 26.285], [-0.33, 2.791, 28.691], [6.636, -0.022, 26.226], [4.981, 1.199, 26.1], [5.936, 1.065, 22.04], [4.917, 1.377, 28.209], [3.166, 6.676, 30.141], [4.9, 7.841, 24.772], [8.412, 7.723, 24.596], [3.047, 8.816, 23.28], [1.424, 9.163, 28.381], [3.205, 3.761, 24.837], [-0.007, 9.495, 22.711], [6.669, 4.236, 30.214], [1.151, 5.021, 20.674], [3.165, 4.234, 30.216], [-0.328, 8.046, 28.662], [4.917, 5.384, 29.779], [8.417, 3.903, 28.399], [8.438, 2.502, 24.712], [3.175, 9.472, 30.2], [8.422, 0.121, 29.787], [-0.386, 8.964, 24.724], [4.917, 3.904, 28.404], [-0.329, 4.236, 30.208], [6.672, 8.042, 28.666], [6.643, 3.749, 24.874], [-0.332, 6.676, 30.133], [4.914, 6.631, 28.187], [3.206, 2.53, 26.53], [8.44, 1.057, 26.077], [4.926, 9.16, 28.384], [1.421, 6.636, 28.183], [4.527, 9.382, 20.737], [4.958, 3.344, 20.948], [6.666, 1.418, 30.171], [-0.327, 9.474, 30.2], [-0.329, 1.417, 30.161], [8.397, 6.373, 26.078], [3.173, 8.043, 28.663], [6.666, 6.676, 30.142], [6.783, 8.997, 24.768], [7.093, 3.529, 22.723], [7.445, 9.898, 17.29], [3.307, -0.011, 26.346], [8.413, 6.632, 28.184], [6.676, 9.473, 30.205], [0.83, 7.236, 24.23], [4.824, 10.25, 24.477], [-0.31, 7.754, 26.515], [1.42, 5.384, 29.772], [4.948, 2.477, 24.558], [6.666, 2.79, 28.696], [-0.325, -0.04, 26.212], [1.051, 5.693, 22.611], [8.418, 5.384, 29.774], [8.418, 10.204, 24.494], [1.616, 9.783, 24.945], [4.924, 0.122, 29.788], [1.425, 1.38, 28.208], [-0.345, 3.652, 24.882], [8.421, 9.161, 28.382], [1.424, 0.122, 29.786], [9.964, 8.635, 20.114], [1.302, 6.364, 26.019], [4.934, 6.297, 26.074], [2.992, 7.863, 26.283], [8.438, 5.419, 22.325], [3.171, 6.46, 16.12], [2.321, 5.539, 12.996], [2.616, 2.599, 19.998], [8.986, 3.348, 15.018], [1.441, 4.898, 24.558], [7.595, 2.103, 17.299], [2.629, 4.032, 22.648], [3.176, 1.283, 22.355], [3.61, 5.588, 19.348], [4.921, 4.952, 24.535], [6.68, 5.206, 26.338], [9.581, 8.624, 15.848], [4.654, 8.016, 14.243], [-0.389, 5.166, 26.276], [6.714, 7.747, 26.506], [2.252, 2.494, 21.634], [1.615, 4.352, 17.896], [1.387, 7.004, 18.603], [0.63, 2.072, 21.778], [7.548, 0.859, 18.399], [6.539, 8.883, 22.682], [2.353, 9.022, 15.644], [10.176, 3.687, 16.154], [1.632, 7.454, 21.565], [6.295, 7.394, 20.311], [8.33, 5.016, 24.438], [4.762, 0.692, 15.868], [2.843, 0.6, 17.83], [9.627, 6.696, 22.175], [3.963, 9.731, 12.381], [-0.304, 2.441, 26.592], [6.121, 8.927, 20.956], [1.951, 5.493, 19.096], [-0.439, 4.322, 22.864], [1.387, 2.376, 24.652], [6.633, 2.523, 26.553], [6.978, 6.185, 22.637], [7.372, 2.267, 20.023], [9.111, 0.776, 18.97], [6.361, 2.56, 21.401], [4.119, 2.962, 17.254], [0.974, 4.588, 15.16], [4.294, 1.298, 17.373], [3.425, 9.149, 24.866], [0.701, 8.919, 21.199], [7.115, 7.428, 15.75], [1.701, 10.08, 20.548], [8.191, 8.263, 16.733], [9.448, 4.623, 17.353], [0.211, 2.213, 16.768], [4.633, 8.555, 17.114], [8.274, 4.807, 20.779], [3.689, 8.027, 15.815]]}, "run_times": ["melt and quench of 2 cells with the learned potential PET-MAD, 64 runs (198 atoms): 2,517 to 8,341 s each on 4 vCPUs (AMD EPYC, Intel Xeon).", "r²SCAN relaxation, 91 runs (198 atoms): 390 to 1,770 s each on 16 vCPUs (AMD EPYC, Intel Xeon).", "HSE06 single point (198 atoms): 1,706 s on 16 vCPUs (AMD EPYC).", "r²SCAN relaxation, 2 runs (198 atoms): 1,779 to 1,845 s each on 16 vCPUs (AMD EPYC, Intel Xeon)."]}